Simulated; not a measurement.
{"formula": "Ce3Pb5Sn2", "space_group": "Cmmm", "property": "orbital make-up of the electronic states", "method": {"name": "r²SCAN, with Löwdin's projections of the states", "program": "our DFT code", "known_error": "In our tests on 61 crystals, our DFT code and VASP agreed within 0.05 eV on a centre and 1 point on a share nine times in ten, but another choice of orbitals often changes a share by 10 to 60% of itself, and typically moves a centre by 0.1 eV, or by 0.3 for an early metal's d and 0.7 for a metal's p."}, "notes": ["Our DFT code projects the states on free atoms' orbitals, made orthogonal by Löwdin's method, and our own script averages over energy, so counts and shares are approximate.", "A shell's centre is the mean energy of the middle 80% of its filled states, over all its element's atoms, and its marks are the means around their 10% and 90% points. Its count includes its share of the bonds, so a formally empty shell has one too.", "Energies are from the Fermi level, and states are counted down to −12 eV, or −17 for Ce 5d, Pb 6s, Pb 6p, Sn 5s and Sn 5p. A shell may have gaps between its marks, so its centre is a mean and needn't be a level. Weight in a distant band can pull a mark far out, and the centre too.", "Densities of states are of both spins, and are converged to about 5%, except beside narrow peaks and in dips. Those at the Fermi level are averaged over about 0.1 eV, so beside a steep edge they take in its tail.", "The rest of the states lies in shells that aren't named, such as most elements' outer s, or in no orbital, as between the atoms. Most metals' empty p shells aren't projected on, so their neighbours' counts and shares take in part of that weight.", "The d shell of Ce is wide enough to take in part of the neighbours' states, so its weight in the filled states and at the Fermi level can be too high.", "These states are calculated without spin–orbit coupling, which would split Ce 4f, Pb 6p and Sn 5p.", "The remaining notes are on the crystal's structure and ground state.", "r²SCAN leaves the 4f electron of trivalent Ce at the Fermi level, which can make an insulator a metal. A partly filled 4f shell has several states in r²SCAN, and a calculation can end in one that is up to 0.1 eV per atom above the lowest.", "r²SCAN can give a metal moments that are too large, or that the real one lacks, and can choose the wrong order."], "caution": "The crystal's structure or ground state is in some doubt; see the notes after the results.", "structure": {"cell": {"a": 4.616, "b": 26.542, "c": 4.801}, "sites": [["Ce", "2a", 0, 0, 0], ["Ce", "4i", 0, 0.1881, 0], ["Pb", "2c", 0.5, 0, 0.5], ["Pb", "4i", 0, 0.4046, 0], ["Pb", "4j", 0, 0.0979, 0.5], ["Sn", "4j", 0, 0.2875, 0.5]], "relaxed_in": "r²SCAN", "starting_structure": "a calculated one from the Open Quantum Materials Database"}, "values": {"filled_shells": {"Ce 5d": {"electrons_per_atom": 2.2, "centre_eV": -2.2, "lower_mark_eV": -7.7, "upper_mark_eV": -0.4}, "Ce 4f": {"electrons_per_atom": 1.2, "centre_eV": -0.42, "lower_mark_eV": -1.2, "upper_mark_eV": -0.2}, "Pb 6s": {"electrons_per_atom": 1.6, "centre_eV": -8.43, "lower_mark_eV": -10.3, "upper_mark_eV": -4.7}, "Pb 6p": {"electrons_per_atom": 2.3, "centre_eV": -2.24, "lower_mark_eV": -6.7, "upper_mark_eV": -0.5}, "Sn 5s": {"electrons_per_atom": 1.4, "centre_eV": -7.06, "lower_mark_eV": -8.7, "upper_mark_eV": -3.6}, "Sn 5p": {"electrons_per_atom": 2.6, "centre_eV": -2.07, "lower_mark_eV": -5.2, "upper_mark_eV": -0.7}}, "states_at_the_fermi_level_per_eV_per_atom": 0.55, "mean_states_per_eV_per_atom_in_ranges_from_the_fermi_level": {"−1.5 to 0 eV": 0.82, "−0.3 to 0 eV": 0.79, "0 to 0.3 eV": 0.54, "0 to 1.5 eV": 1.86}, "shares_at_the_fermi_level_percent": {"Pb 6p": 33, "Ce 4f": 29, "Ce 5d": 21, "Sn 5p": 9, "Pb 6s": 3, "Sn 5s": 1, "the rest": 3}, "states_at_the_fermi_level_per_eV_per_atom_of_its_element": {"Ce 5d": 0.39, "Ce 4f": 0.54, "Pb 6s": 0.039, "Pb 6p": 0.37, "Sn 5s": 0.035, "Sn 5p": 0.26}}, "ground_state": {"method": "r²SCAN", "program": "our DFT code", "energy_above_hull_meV_per_atom": 0, "magnetic_order": "ferrimagnetic", "kind_of_order_is_decided_in_this_method": false}, "notes_on_the_results": {"notes": ["Within 1.5 eV of the Fermi level the density of states, per eV and atom and averaged over about 0.1 eV, is highest (6.21) at the upper end of that range. Within 1.5 eV of the Fermi level it is lowest (0.52) at +0.15 eV.", "The remaining notes are on the crystal's structure and ground state.", "The magnetic order is undecided, since the lowest states are too close to rank with confidence."]}, "run_times": {"this_property": ["Our DFT code, r²SCAN single point with density of states (10 atoms, 8×8×8 k-mesh, 3,150-point k-mesh for the density of states, spin-polarised): 8.9 min on 16 vCPUs (Intel Xeon)."]}}